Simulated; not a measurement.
{"formula": "Hf4CoCu", "space_group": "P4/mmm", "property": "optical response and colour of a metal", "method": {"name": "r²SCAN", "program": "dft", "known_error": "In our tests on 21 metals, its reflectance near 633 nm missed the measured one by 4 percentage points in the median, but by 19 to 28 in copper, TiN and AuAl₂, and in an earlier test by 38 in VN."}, "notes": ["The spectrum is that of independent particles, without local fields or spin–orbit coupling. The free electrons' damping isn't calculated, but taken as 0.1 eV. The transitions between bands are smeared by 0.1 eV, and their lifetimes, which would smooth peaks and dips, are left out.", "A reflectance is a flat surface's at normal incidence, and the colour is that of its mirror reflection in daylight. They and ε are means over polarisations. The film is free-standing and has that mean ε, and the sunlight is AM1.5G. The sphere is far smaller than the wavelength, and a value for a range is a mean over photon energy.", "These are the figures of the magnetic order that is given, and can change much with that order. The plasma energy and colour can be far off if the moments are false.", "The lowest plasmon is taken as the first energy at which ε₁ rises through zero with an ε₂ under 2, or under 5 if that zero is sharp. The strongest peak of energy loss can lie far higher. Over 8 eV ε₁ often grazes zero, so the plasmon can be many eV wide, and another zero could have counted. Its energy hasn't been tested against measurement.", "The remaining notes are on the crystal's structure and ground state.", "r²SCAN puts the magnetic metals Cr, Fe and Co too low in energy beside many of their compounds, so one that has been made can seem unstable, most of all where that element is among its competing phases.", "r²SCAN can give a metal moments that are too large, or that the real one lacks, and can choose the wrong order."], "structure": {"cell": {"a": 3.164, "c": 10.918}, "sites": [["Hf", "2g", 0, 0, 0.3409], ["Hf", "2h", 0.5, 0.5, 0.1483], ["Co", "1a", 0, 0, 0], ["Cu", "1d", 0.5, 0.5, 0.5]], "relaxed_in": "r²SCAN", "starting_structure": "a calculated one from the Alexandria database"}, "values": {"unscreened_plasma_energy_of_free_electrons_eV": 3.73, "least_unscreened_plasma_energy_over_polarisations_eV": 2.94, "polarisation_of_plasmon_and_onset": "across c", "lowest_plasmon_eV": 16.55, "interband_onset_eV": null, "reflectance_percent": {"450 nm": 52, "550 nm": 53, "633 nm": 53, "650 nm": 53}, "permittivity_at_633_nm": {"ε1": 2.8, "ε2": 22}, "interband_ε2": {"0.5 eV": 58, "0.75 eV": 45, "1 eV": 35, "1.25 eV": 30, "1.5 eV": 27, "2 eV": 22, "3 eV": 17, "5 eV": 8.5}, "colour_CIELAB": {"L*": 78, "a*": 1, "b*": 1, "C*": 1}, "sunlight_absorbed_by_an_opaque_piece_percent": 43, "daylight_through_a_10_nm_film_percent": 22, "width_of_hyperbolic_range_eV": 0.0, "absorption_of_a_small_sphere_in_water_um2_per_um3": {"400 to 700 nm": 13, "700 to 1350 nm": 5.1}, "mean_interband_ε2_from_800_to_2500_nm": 37}, "ground_state": {"method": "r²SCAN", "program": "dft", "energy_above_hull_meV_per_atom": 27, "magnetic_order": "ferromagnetic"}, "notes_on_the_results": {"notes": ["The free electrons' plasma energy is 3.73 eV (4.1 across c and 2.9 along c). The plasmon is given for light polarised across c, where the crystal conducts best. That polarisation's ε₁ first rises through zero at 1.17 eV, but with an ε₂ of 28 that is too damped to count as a plasmon. The lowest zero that is sharp, or has little loss, is the plasmon at 16.55 eV.", "For light polarised across c, the ε₂ of the transitions between bands is already over 1 at 0.3 eV, the lowest energy that is looked at, so no onset is given. A clear window, in which it stays under 1 just above the plasmon, is looked for only where the plasmon lies under 5 eV.", "At 633 nm, by axis, ε is 5.0 + 21i across c and −1.5 + 23i along c. Depending on the polarisation, it reflects 51% across c and 57% along c, a contrast of 6 points.", "The absorption of a small sphere of it in water has no strong, clear peak between 0.5 and 5 eV, but rises to 58 μm² per μm³ by 5 eV. The sphere's plasmon needs ε₁ near −3.5 and a small ε₂.", "From 1.49 eV to 3.17 eV, ε₁ is negative for one polarisation and positive for another, and that is the widest of several such stretches. But to count as hyperbolic it has to be larger in size than ε₂ in both, and no such range is 0.05 eV wide. Within that stretch it comes nearest at 1.72 eV, where ε is 5.6 + 19i across c and −8.0 + 27i along c."]}, "run_times": {"this_property": ["r²SCAN single point with independent-particle optics (6 atoms, 968 k-points, 484-point k-mesh for the optics, 130 bands, k·p interpolation between the k-points, spin-polarised): 2.5 min on 4 vCPUs (AMD EPYC)."]}}